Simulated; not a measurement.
{"reaction": "Al(NMe2)(OH)2 → Al(OH)2 + NMe2", "what": "Loss of NMe2 from (dimethylamido)dihydroxoaluminium as a radical, in the gas", "ligands": {"NMe2": "dimethylamido", "OH": "hydroxo"}, "about": "Each species is calculated as one uncharged molecule in vacuum, in its lowest form found, whatever its form in a real solid, liquid or vapour. Molecules are chosen to fill series, and some have never been made.", "series": ["Loss of NMe2 from M(NMe2)(OH)2 as a radical, in the gas", "Loss of X from Al(OH)2X as a radical, in the gas", "Loss of NMe2 from Al(NMe2)Z2 as a radical, in the gas", "Loss of NMe2 from Al(NMe2)ₙ(OH)₃₋ₙ as a radical, in the gas"], "method": {"program": "The DFT code, in Gaussian basis sets, with all electrons and scalar relativity (X2C).", "structures": "Shapes, conformers and spins were searched with the learned potential OrbMol-v2. The lowest few of each spin were then relaxed in PBE0-D3(BJ), which also gave the harmonic vibrations. That used x2c-TZVPPall on C and H, and the energies' basis on other atoms.", "energies": "Single points on those structures, each with a search for lower electronic states, in x2c-TZVPPall (quadruple zeta from K on) with added diffuse functions, and with no counterpoise correction. Open shells are unrestricted, and so is a singlet where that lowers it. Each species has the spin that is lowest in ωB97M-V, which is the main method. ωB97M(2) is a double hybrid.", "CCSD(T)": "On restricted Hartree–Fock orbitals, in x2c-TZVPPall, plus MP2's change on going to x2c-QZVPPall with added diffuse functions. Hf to Hg instead have cc-pwCVTZ-PP and cc-pwCVQZ-PP, with core potentials. The valence is correlated, with any shells just under it, and the rest is frozen. It isn't extrapolated to a complete basis.", "thermal_terms": "An ideal gas at 1 bar, of rigid rotors with PBE0-D3(BJ)'s unscaled harmonic vibrations. The entropy of modes under about 100 cm⁻¹ is damped by Grimme's formula. Only one conformer counts, so entropies and free energies of floppy molecules are rough. All the methods share these terms, and the spin–orbit shift.", "charges_and_bond_orders": "Intrinsic charges and spin populations come from the DFT code's own form of intrinsic atomic orbitals, and bond orders are Wiberg–Mayer indices in similar orbitals.", "spin_orbit_coupling": "Only degenerate radicals' first-order lowering is counted, from their PBE0 orbitals, or for a free atom from the DFT code's built-in PBE atom."}, "check_against_measurements": "This reaction counts as unchecked, as the check had too few cases like it. On 36 measured main-group bond enthalpies (nearly all to H, halogens or alkyls, and none of them to Ga or In), ωB97M-V is off by a mean of 10 kJ/mol (3.1%), and passes the marks that were set beforehand.", "check_of_the_search": "Of 139 random reactions that were searched again, with 2.5 times the effort and other random starts, 0 of 263 species and 2 of 32 saddles came out over 4 kJ/mol lower. The largest fall in a barrier was 41 kJ/mol (13%). The reaction enthalpies moved by a mean of 0.1 kJ/mol (0.04%). That leaves out 1 whose repeat hadn't ended.", "products_less_reactants": {"enthalpy_at_298_K_kJ_per_mol": {"ωB97M-V": 391.4, "PBE0-D3(BJ)": 363.1, "r²SCAN-D4": 353.2, "ωB97M(2)": 387.9, "CCSD(T)": 390.7}, "agreement": "The 5 values agree on its sign. They span 38 kJ/mol, or 10% of ωB97M-V's.", "its_parts_kJ_per_mol": {"ωB97M-V electronic energy": 404.6, "spin–orbit shift": 0.0, "PBE0-D3(BJ) zero-point energy": -16.0, "heating to 298 K": 2.8}, "PBE0-D3(BJ)_entropy_at_298_K_J_per_mol_K": 179, "ωB97M-V_Gibbs_energy_at_1_bar_kJ_per_mol": {"298 K": 338, "500 K": 302, "700 K": 266}, "D3(BJ)_dispersion's_part_of_PBE0's_value_kJ_per_mol": 8.6}, "the_broken_bond_in_PBE0-D3(BJ)": {"ligand": "NMe2", "distances_Å": {"Al–N": 1.763}, "bond_order": 0.84, "relaxed_force_constant_N_per_m": 402, "ligand's_intrinsic_charge_e": -0.41, "ligand's_Bader_charge_e": -0.8, "electronic_energy_to_part_the_unrelaxed_fragments_kJ_per_mol": 377, "their_relaxation_afterwards_kJ_per_mol": {"the rest": -1, "the ligand": -1}}, "ceilings_on_the_rate": {"method": "A rough ceiling, as no path was searched: the equilibrium constant, times the rate at which the two products would rejoin if every collision of hard spheres 5 Å across did so, and at most kT/h. A barrier to rejoining, a change of spin or the need to line up makes the real rate lower, perhaps by powers of ten. It's the forward rate alone, in the high-pressure limit, so a small molecule at a reactor's pressure can be far slower, and a surface far faster. The rates aren't checked against measurements, and an error of 10 kJ/mol changes one 8-fold at 300 °C. The methods share their entropies, whose error can be tenfold too, and isn't in the spread.", "200 °C": {"log10_of_the_rate_per_s": {"ωB97M-V": -23.9, "PBE0-D3(BJ)": -20.8, "r²SCAN-D4": -19.7, "ωB97M(2)": -23.6, "CCSD(T)": -23.9}, "spread_across_methods_in_powers_of_ten": 4.2, "in_ωB97M-V": {"set_by": "the products' parting", "ΔH_kJ_per_mol": 390, "log10_of_the_prefactor_of_exp(−ΔH/RT)_per_s": 19.1}}, "300 °C": {"log10_of_the_rate_per_s": {"ωB97M-V": -16.5, "PBE0-D3(BJ)": -13.9, "r²SCAN-D4": -13.0, "ωB97M(2)": -16.1, "CCSD(T)": -16.4}, "spread_across_methods_in_powers_of_ten": 3.5, "in_ωB97M-V": {"set_by": "the products' parting", "ΔH_kJ_per_mol": 389, "log10_of_the_prefactor_of_exp(−ΔH/RT)_per_s": 19.0}}, "400 °C": {"log10_of_the_rate_per_s": {"ωB97M-V": -11.2, "PBE0-D3(BJ)": -9.0, "r²SCAN-D4": -8.3, "ωB97M(2)": -10.9, "CCSD(T)": -11.2}, "spread_across_methods_in_powers_of_ten": 3.0, "in_ωB97M-V": {"set_by": "the products' parting", "ΔH_kJ_per_mol": 388, "log10_of_the_prefactor_of_exp(−ΔH/RT)_per_s": 18.9}}}, "species": [{"species": "Al(NMe2)(OH)2", "name": "(dimethylamido)dihydroxoaluminium", "formula": "C2H8AlNO2", "spin": "singlet", "starts_relaxed": {"by the learned potential": 32, "by DFT, until clearly higher": 2}, "in_PBE0-D3(BJ)": {"bonds_to_the_centre": [{"ligand": "NMe2", "count": 1, "distances_Å": {"Al–N": 1.763}, "bond_order": 0.84, "relaxed_force_constant_N_per_m": 402, "ligand's_intrinsic_charge_e": -0.41}, {"ligand": "OH", "count": 2, "distances_Å": {"Al–O": 1.693}, "bond_order": 0.8, "relaxed_force_constant_N_per_m": 405, "ligand's_intrinsic_charge_e": -0.51}], "angles_degrees": {"N–Al–O": [117, 124], "O–Al–O": [119]}, "centre's_charge_e": {"intrinsic": 1.42, "Bader": 2.49}, "dipole_moment_D": 1.34, "highest_filled_level_eV": -6.31, "orbital_gap_eV": 5.62, "zero_point_energy_kJ_per_mol": 288.4, "entropy_at_298_K_J_per_mol_K": 381, "strongest_harmonic_infrared_bands_[cm⁻¹,km/mol]": [[640, 147], [834, 113], [921, 136], [1036, 130], [2979, 190]], "atoms_Å": "Al 0.000 0.000 0.000; C 1.795 -0.085 -2.172; N 0.523 0.351 -1.647; C -0.247 1.094 -2.611; H 2.352 -0.644 -1.419; H 2.415 0.767 -2.485; H 1.667 -0.735 -3.048; H -0.461 0.495 -3.508; H -1.206 1.410 -2.193; H 0.281 1.998 -2.945; O 1.061 -0.896 0.968; H 0.863 -1.132 1.871; O -1.482 0.501 0.652; H -2.146 1.011 0.199"}}, {"species": "Al(OH)2", "name": "dihydroxoaluminium", "formula": "H2AlO2", "spin": "doublet", "⟨S²⟩_in_ωB97M-V": 0.751, "starts_relaxed": {"by the learned potential": 32, "by DFT, until clearly higher": 4}, "in_PBE0-D3(BJ)": {"bonds_to_the_centre": [{"ligand": "OH", "count": 2, "distances_Å": {"Al–O": 1.698}, "bond_order": 0.86, "relaxed_force_constant_N_per_m": 381, "ligand's_intrinsic_charge_e": -0.5}], "angles_degrees": {"O–Al–O": [116]}, "centre's_charge_e": {"intrinsic": 1.0, "Bader": 1.7}, "centre's_intrinsic_spin_population": 0.83, "dipole_moment_D": 2.29, "highest_filled_level_eV": -5.98, "orbital_gap_eV": 3.4, "zero_point_energy_kJ_per_mol": 69.7, "entropy_at_298_K_J_per_mol_K": 281, "strongest_harmonic_infrared_bands_[cm⁻¹,km/mol]": [[327, 147], [580, 176], [643, 198], [902, 97], [3973, 190]], "atoms_Å": "Al 0.000 0.000 0.000; O 0.151 1.330 -1.045; H 0.980 1.589 -1.441; O -1.558 -0.302 0.604; H -1.755 -1.022 1.197"}}, {"species": "NMe2", "name": "dimethylaminyl radical", "formula": "C2H6N", "smiles": "C[N]C", "spin": "doublet", "⟨S²⟩_in_ωB97M-V": 0.754}], "run_times": ["search over shapes, conformers and spins, with the learned potential OrbMol-v2, 3 runs (5 to 14 atoms): 11 to 72 s each on 4 vCPUs (AMD EPYC, Intel Xeon).", "PBE0-D3(BJ) relaxations and vibrations, in the DFT code, 3 runs (5 to 14 atoms): 16 to 147 s each on 4 vCPUs (AMD EPYC).", "single points in four functionals, with PBE0's charges and bond orders, in the DFT code, 3 runs (5 to 14 atoms): 24 to 98 s each on 4 vCPUs (AMD EPYC).", "CCSD(T) in a triple-zeta basis, and MP2 in a quadruple-zeta one, in the DFT code (14 atoms): 63 s on 16 vCPUs (AMD EPYC).", "CCSD(T) in a triple-zeta basis, and MP2 in a quadruple-zeta one, in the DFT code (5 atoms): 14 s on 4 vCPUs (AMD EPYC).", "CCSD(T) in a triple-zeta basis, and MP2 in a quadruple-zeta one, in the DFT code (9 atoms): 28 s on 8 vCPUs (AMD EPYC).", "PBE0-D3(BJ) single points of the two unrelaxed fragments, in the DFT code (5 atoms): 5 s on 4 vCPUs (AMD EPYC)."]}